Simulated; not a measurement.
{"series": "Core levels after a step on hydroxylated bixbyite Y₂O₃(111), with 3.1 bridging OH per nm²: MMe₃ binds at O–H and loses Me as CH₄", "what_changes": "the central atom M", "about": "These values are gathered from the members' own records, and the series may have further members that aren't given here. A pair of members is compared in the methods that have both. The methods disagree on it if two put it in opposite orders, each by more than any stated margin, and it's otherwise too close to tell if one is within that margin. Signs are counted likewise. A percentage is null where the mean size is within the margin. Agreement between methods doesn't show that they're right.", "quantities": [{"quantity": "C 1s binding energy from the clean face's vacuum level, in eV", "methods_and_checks": ["Plane-wave PAW DFT in VASP 6.6.1, as the difference of total energies with and without a core hole, corrected on a surface for the hole's periodic images. Each functional takes the same structure, which r²SCAN+rVV10 in our DFT code relaxed, mostly from a learned potential's proposal. Each element's binding energies are tied to one measured line, so the functionals' agreement on their size shows little, and it's their changes between members that test them. The runs have a frozen core, and on our test molecules r²SCAN's 2p shifts of Al, Si, P and S were on average 6 to 7% larger than all-electron PySCF's, by up to 0.6 eV, and some metals' were off by as large a share or more. A small shift whose initial- and final-state parts nearly cancel can be off by a larger one. A member with unlike atoms of an element gives the sort that its note names. Unless the quantity names an element, that atom can be of another element from one member to the next, as the one that binds comes first. Outside metals each face has its own zero, its vacuum level, so a change of binding energy between faces includes that of their potentials, and spectra wouldn't show it as it stands. Members can differ in their site and coverage, and their own records have the known errors."], "members": [{"member": "Al (monomer)", "note": "1s of C in C2H6Al, bonded to 3 H and Al; the mean of 1 at 286.97 and 1 at 287.49 in r²SCAN; its sort is unchecked against measurements", "r²SCAN": 287.23, "HSE06": 287.25, "PBEsol": 287.32}, {"member": "In", "note": "1s of C in C2H6In, bonded to 3 H and In; the mean of 1 at 287.68 and 1 at 288.19 in r²SCAN; its sort is unchecked against measurements", "r²SCAN": 287.93, "HSE06": 287.98, "PBEsol": 288.04}], "agreement": {"margin": 0.1, "all methods": {"on_each_member's_sign": {"agree": 2, "disagree": 0}, "on_each_pair's_order": {"agree": 1, "disagree": 0}}, "HSE06 against r²SCAN": {"on_each_member's_sign": {"agree": 2, "disagree": 0}, "on_each_pair's_order": {"agree": 1, "disagree": 0}, "mean_difference": 0.035, "mean_absolute_difference_as_percent_of_the_mean_size": 0.0, "mean_absolute_difference_in_changes_between_members_as_percent_of_their_mean_size": 4.3}, "PBEsol against r²SCAN": {"on_each_member's_sign": {"agree": 2, "disagree": 0}, "on_each_pair's_order": {"agree": 1, "disagree": 0}, "mean_difference": 0.1, "mean_absolute_difference_as_percent_of_the_mean_size": 0.0, "mean_absolute_difference_in_changes_between_members_as_percent_of_their_mean_size": 2.9}}}, {"quantity": "shift from the substrate's own line, of a surface atom that the species has changed, in eV", "methods_and_checks": ["Plane-wave PAW DFT in VASP 6.6.1, as the difference of total energies with and without a core hole, corrected on a surface for the hole's periodic images. Each functional takes the same structure, which r²SCAN+rVV10 in our DFT code relaxed, mostly from a learned potential's proposal. Each element's binding energies are tied to one measured line, so the functionals' agreement on their size shows little, and it's their changes between members that test them. The runs have a frozen core, and on our test molecules r²SCAN's 2p shifts of Al, Si, P and S were on average 6 to 7% larger than all-electron PySCF's, by up to 0.6 eV, and some metals' were off by as large a share or more. A small shift whose initial- and final-state parts nearly cancel can be off by a larger one. A member with unlike atoms of an element gives the sort that its note names. Unless the quantity names an element, that atom can be of another element from one member to the next, as the one that binds comes first. Outside metals each face has its own zero, its vacuum level, so a change of binding energy between faces includes that of their potentials, and spectra wouldn't show it as it stands. Members can differ in their site and coverage, and their own records have the known errors."], "members": [{"member": "Al (monomer)", "note": "1s of surface O bonded to 3 Y, and to Al of the species; its sort is unchecked against measurements", "r²SCAN": 0.77, "HSE06": 0.79, "PBEsol": 0.68}, {"member": "In", "note": "1s of surface O bonded to 3 Y, and to In of the species; its sort is unchecked against measurements", "r²SCAN": 0.26, "HSE06": 0.28, "PBEsol": 0.2}], "agreement": {"margin": 0.1, "all methods": {"on_each_member's_sign": {"agree": 2, "disagree": 0}, "on_each_pair's_order": {"agree": 1, "disagree": 0}}, "HSE06 against r²SCAN": {"on_each_member's_sign": {"agree": 2, "disagree": 0}, "on_each_pair's_order": {"agree": 1, "disagree": 0}, "mean_difference": 0.02, "mean_absolute_difference_as_percent_of_the_mean_size": 3.9, "mean_absolute_difference_in_changes_between_members_as_percent_of_their_mean_size": 0.0}, "PBEsol against r²SCAN": {"on_each_member's_sign": {"agree": 2, "disagree": 0}, "on_each_pair's_order": {"agree": 1, "disagree": 0}, "mean_difference": -0.075, "mean_absolute_difference_as_percent_of_the_mean_size": 14.6, "mean_absolute_difference_in_changes_between_members_as_percent_of_their_mean_size": 5.9}}}]}